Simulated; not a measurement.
{"formula": "HfRuAl3", "space_group": "Pm-3m", "property": "optical response and colour of a metal", "method": {"name": "r²SCAN", "program": "dft", "known_error": "In our tests on 21 metals, its reflectance near 633 nm missed the measured one by 4 percentage points in the median, but by 19 to 28 in copper, TiN and AuAl₂, and in an earlier test by 38 in VN."}, "notes": ["The spectrum is that of independent particles, without local fields or spin–orbit coupling. The free electrons' damping isn't calculated, but taken as 0.1 eV. The transitions between bands are smeared by 0.1 eV, and their lifetimes, which would smooth peaks and dips, are left out.", "A reflectance is a flat surface's at normal incidence, and the colour is that of its mirror reflection in daylight. They and ε are means over polarisations. The film is free-standing and has that mean ε, and the sunlight is AM1.5G. The sphere is far smaller than the wavelength, and a value for a range is a mean over photon energy.", "The lowest plasmon is taken as the first energy at which ε₁ rises through zero with an ε₂ under 2, or under 5 if that zero is sharp. The strongest peak of energy loss can lie far higher. Over 8 eV ε₁ often grazes zero, so the plasmon can be many eV wide, and another zero could have counted. Its energy hasn't been tested against measurement."], "values": {"unscreened_plasma_energy_of_free_electrons_eV": 2.5, "lowest_plasmon_eV": 18.25, "interband_onset_eV": null, "reflectance_percent": {"450 nm": 48, "550 nm": 50, "633 nm": 53, "650 nm": 54}, "permittivity_at_633_nm": {"ε1": 2.0, "ε2": 21}, "interband_ε2": {"0.5 eV": 50, "0.75 eV": 39, "1 eV": 43, "1.25 eV": 25, "1.5 eV": 19, "2 eV": 20, "3 eV": 13, "5 eV": 11}, "colour_CIELAB": {"L*": 76, "a*": 2, "b*": 3, "C*": 4}, "sunlight_absorbed_by_an_opaque_piece_percent": 46, "daylight_through_a_10_nm_film_percent": 25, "absorption_of_a_small_sphere_in_water_um2_per_um3": {"400 to 700 nm": 14, "700 to 1350 nm": 5.2}, "mean_interband_ε2_from_800_to_2500_nm": 35}, "structure": {"cell": {"a": 6.224}, "sites": [["Hf", "3c", 0, 0.5, 0.5], ["Ru", "3d", 0.5, 0, 0], ["Al", "1b", 0.5, 0.5, 0.5], ["Al", "8g", 0.2135, 0.2135, 0.2135]], "relaxed_in": "r²SCAN", "starting_structure": "a calculated one from the Alexandria database"}, "ground_state": {"method": "r²SCAN", "program": "dft", "energy_above_hull_meV_per_atom": 98, "magnetic_order": "none"}, "notes_on_the_results": {"notes": ["The mean ε₁ first rises through zero at 0.46 eV, but with an ε₂ of 57 that is too damped to count as a plasmon. The lowest zero that is sharp, or has little loss, is the plasmon at 18.25 eV.", "The mean ε₂ of the transitions between bands is already over 1 at 0.3 eV, the lowest energy that is looked at, so no onset is given. A clear window, in which it stays under 1 just above the plasmon, is looked for only where the plasmon lies under 5 eV.", "The absorption of a small sphere of it in water has no strong, clear peak between 0.5 and 5 eV, but rises to 45 μm² per μm³ by 5 eV. The sphere's plasmon needs ε₁ near −3.5 and a small ε₂."]}, "run_times": {"this_property": ["r²SCAN single point with independent-particle optics (15 atoms, 256 k-points, 180 bands, k·p interpolation between the k-points): 2.5 min on 4 vCPUs (Intel Xeon)."]}}